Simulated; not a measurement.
{"material": "amorphous Sb₂₁Si₁₆Te₅₆.₇Se₆.₃", "family": "chalcogenide glasses", "design": {"Ge": 0, "As": 0, "Sb": 21, "Si": 16, "Ga": 0, "chalcogens": {"Te": 90, "Se": 10}}, "nominal_atomic_percent": {"Sb": 21, "Si": 16, "Te": 56.7, "Se": 6.3}, "method": "A learned potential (a NEP fitted to r²SCAN-D3) cooled 16 melts of about 400 atoms from 1400 K at 0.5 K/ps in LAMMPS. The melts were cooled under 0.1 GPa, which was then released. The densities and neighbours are the potential's, at 300 K, over the 16 that stayed amorphous. The mean coordination counts an atom's neighbours, which lie within 1.18 times the sum of the covalent radii. The neighbours are counted in the same way. The rest are means over small cells, which the potential quenched faster. r²SCAN-D3 in the DFT code relaxed the atoms without spin, in a cell whose volume the potential had set, and HSE06 was run on the result. A gap lies between a cell's highest filled and lowest empty levels at Γ. The gap without tail states leaves about four orbitals per hundred atoms out of each band. The formation energy is from the elements' crystals, with no correction. The quench is many orders of magnitude faster than any real melt's, and the glass has no hydrogen or pores, so a deposited film may be denser or lighter. This composition may crystallise or unmix when it is really melted. In tests r²SCAN-D3 lowered the potential's resting cells by 20 to 75 meV/atom, so the potential's structures are approximate. No glass with Sb and without Ge was compared with measurements. In such selenides this potential has given Sb four Se at 2.72 Å, where measured Ge–Ga–Sb–Se glasses have three at 2.58 Å, so this network may be its artefact.", "check_against_measurements": {"summary": "This method's density was compared with 44 bulk chalcogenide glasses. It was 5% low on average and 12% low at worst, and a change between any two was off by 4.4% (root mean square). Between like glasses of one series it did no better than keeping the volume of an atom constant. The error follows the composition, for a reason that is unchecked. Ge–As–Se glasses with at most 25% Ge and at least 60% Se were 6 to 10% too light and GeS₂ 12%, while selenides with 33 to 40% Ge were within 2%, glasses with Ga within about 3%, and tellurides 0 to 5% too light. The number density is the same quantity over the known mean mass, so it has the same errors. No deposited film was compared, and nor was any gap, formation energy or coordination number.", "properties": {"density": {"bar": "met", "least_change_taken_as_resolved": "13%"}, "number density": {"bar": "met", "least_change_taken_as_resolved": "13%"}}}, "density_g_per_cm3": {"mean": 5.007, "standard_error": 0.009}, "atoms_per_nm3": {"mean": 28.08, "standard_error": 0.05}, "mean_coordination": {"mean": 2.722, "standard_error": 0.007}, "formation_energy_ev_per_atom": {"mean": -0.027, "standard_error": 0.003}, "r2scan_gap_ev": {"mean": 0.698, "standard_error": 0.052}, "r2scan_gap_without_tail_states_ev": {"mean": 1.253, "standard_error": 0.033}, "hse06_gap_ev": {"mean": 0.996, "standard_error": 0.067}, "hse06_gap_without_tail_states_ev": {"mean": 1.602, "standard_error": 0.04}, "each_glass_density_g_per_cm3": [5.044, 5.002, 5.02, 5.017, 4.991, 4.94, 4.985, 4.995, 5.002, 5.024, 4.99, 5.061, 5.049, 5.015, 5.047, 4.935], "neighbours": {"Sb": {"Sb": {"number": 0.101, "distance_angstrom": 2.972}, "Si": {"number": 0.047, "distance_angstrom": 2.647}, "Se": {"number": 0.133, "distance_angstrom": 2.694}, "Te": {"number": 3.158, "distance_angstrom": 2.935}}, "Si": {"Sb": {"number": 0.062, "distance_angstrom": 2.647}, "Si": {"number": 0.375, "distance_angstrom": 2.356}, "Se": {"number": 0.614, "distance_angstrom": 2.3}, "Te": {"number": 2.949, "distance_angstrom": 2.539}}, "Se": {"Sb": {"number": 0.444, "distance_angstrom": 2.694}, "Si": {"number": 1.561, "distance_angstrom": 2.3}, "Te": {"number": 0.005, "distance_angstrom": 2.76}}, "Te": {"Sb": {"number": 1.17, "distance_angstrom": 2.935}, "Si": {"number": 0.832, "distance_angstrom": 2.539}, "Se": {"number": 0.001, "distance_angstrom": 2.76}, "Te": {"number": 0.171, "distance_angstrom": 2.899}}}, "small_cells": {"asked": 6, "relaxed": 6, "with_hse06": 6, "whose_relaxation_ended_early": 0, "with_crystalline_order": 0}, "run_times": ["a learned potential's quench at 0.5 K/ps in LAMMPS, 4 melts to a run, 4 runs (399 to 400 atoms): 4,482 to 6,600 s each on 4 vCPUs (AMD EPYC).", "a learned potential's quench of 6 small cells in LAMMPS (79 atoms): 231 s on 4 vCPUs (AMD EPYC).", "r²SCAN-D3 relaxation, 6 runs (77 to 83 atoms): 163 to 682 s each on 16 vCPUs (AMD EPYC, Intel Xeon).", "r²SCAN-D3 single point, 6 runs (77 to 83 atoms): 8 to 21 s each on 16 vCPUs (AMD EPYC, Intel Xeon).", "HSE06 single point, 6 runs (77 to 83 atoms): 30 to 76 s each on 16 vCPUs (AMD EPYC, Intel Xeon)."]}